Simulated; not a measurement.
{"property": "cleavage", "host": "Ti2AlC", "host_structure": "MAX-phase", "plane": "(1 0 -1 0)", "series": ["The cleavage of MAX-phase Ti2AlC", "The cleavage of MAX-phase crystals on (1 0 -1 0)"], "definition": "The work of separation is the energy to part the crystal at a cut, per unit area, and so is the sum of the two new faces' energies. The rigid one moves the two sides apart with no atom relaxed, and the traction is its slope with the opening. The cut is the one with the lowest relaxed work that was found in the plane's own cell, and the lowest work also counts any wider cell that was searched. Griffith's toughness is the stress intensity at which a sharp mode-I crack on this plane releases the lowest work, by anisotropic elasticity in plane strain. It is given as a range over the directions of the crack's front. It leaves out lattice trapping and plastic flow, so a ductile metal's real toughness is far higher. The z axis is the plane's normal, so a slab's upper face is (1 0 -1 0).", "method": "r²SCAN in VASP 6.6.1 (a patched build), on 48 atoms that are 15.9 Å thick, in a cell of 3.05 × 13.71 Å, with about 12.5 Å of vacuum once they're apart. The learned potential PET-MAD ranked 21 cuts of the plane's own cell, and searched the lowest for other forms, in 158 relaxations from shakes and bursts of heat. No wider cell was searched. r²SCAN then relaxed the starts that are listed, and every value and structure here is DFT's. No atom was added or removed, and a reconstruction of a longer period would be missed. Proposed forms in which a layer peels off were left out, since in a metastable crystal they begin another phase. So were clean faces on which the search's heat or hard shakes had put an atom on another element's site, or sunk one metal below another, which takes diffusion. The slab's middle, with 10 of its atoms, was held as in the crystal. The rest was relaxed on 12 k-points, and the energy is on 40 k-points, with Methfessel–Paxton smearing of 0.2 eV and, where its faces differ, a dipole correction. A relaxation had that only if the slab has a gap and its two vacuum levels differ by over 1 eV. The closed cell has the same points in the plane, and its cut was opened by lengthening its third vector, with fewer points along that as it opens, which can move the curve's tail by up to 3% of the work. All values are from plane waves to 600 eV and the PAW datasets Ti_sv_GW, Al and C_GW_new. Stresses were corrected for the basis's Pulay stress. Moments, parallel on each face, were tried on any d elements among the atoms that lose bonds, and then also on any C or N that loses about three or more. A magnetic state is given if it's over 4 meV lower, so where moments are just setting in, a traction can be too high by a few per cent of the peak. PBEsol, RPBE and r²SCAN+rVV10 repeated the key energies, and the traction at r²SCAN's peak, as single points on its structures, strained to their own lattices, but for r²SCAN+rVV10, which is on r²SCAN's. The other functionals had the starting moments of r²SCAN's magnetic states, and tried no others. Bader's charges are from critic2. Neighbours are listed out to 2.57 Å, or to 1.22 times the nearest one's distance if that is more, and gaps are those on the k-mesh. There is no spin–orbit coupling, zero-point motion or temperature.", "known_errors": "The main method missed its check against published measurements, most of them taken from abstracts or at second hand: Griffith's toughness was off by 64% (1.3 MPa√m) at the median of 12 measured planes of metallic crystals, and too low in 9, as plastic flow adds to the real one, and the order was right in 60% of the pairs whose measurements differ by over 30%. The plane of lowest toughness was one that is seen to cleave most readily in 36 of 47 crystals. In a sample of planes, a finer k-mesh or a thicker slab moved the work by under 1%, but by 3% where a face reconstructs deeply. Single points in a second code, our DFT code, on the same structures gave most works within 2%, and all within about 4%. With dispersion a slab still attracts its images: twice the vacuum raised such functionals' works by up to 0.013 J/m², which is 3% of a layered crystal's. A harder search of the wider cells was then added wherever a wider form competes, except in metallic elements, but such a plane may have a still lower one. The traction is that of the cut of the lowest rigid work, and on the learned potential another cut's peak is over 10% lower in 4% of planes.", "doubts": ["Some of these results are doubtful; see the notes after them."], "rigid_work_of_separation_J_per_m2": {"r2SCAN": 4.41, "PBEsol": 4.66, "RPBE": 3.79, "r2SCAN+rVV10": 4.87}, "relaxed_work_of_separation_J_per_m2": {"r2SCAN": 4.16, "PBEsol": 4.42, "RPBE": 3.56, "r2SCAN+rVV10": 4.62}, "agreement_on_the_lowest_work": "The methods span 1.06 J/m², or 25% of their mean size.", "peak_traction_GPa": {"r2SCAN": 31.1, "PBEsol": 32.1, "RPBE": 27.7, "r2SCAN+rVV10": 32.0}, "agreement_on_the_traction": "The methods span 4.4 GPa, or 14% of their mean size.", "opening_at_the_peak_r2SCAN_ang": 0.56, "Griffith_toughness_r2SCAN_MPa_sqrt_m": [1.12, 1.14], "stiffness_along_the_normal_r2SCAN_GPa": 324, "cut": {"bonds_broken_in_the_cell": "4 Ti–C of 2.10 Å, 4 Ti–Al of 2.88 Å, 4 Al–Al of 3.05 Å", "outermost_atoms": "1 Al on both faces", "shape": "the sides interlock by 0.88 Å", "bonds_broken_per_nm2": 28.6, "rigid_work_per_broken_bond_r2SCAN_eV": 0.96}, "perfect_crystal_r2SCAN": {"space_group": "P6_3/mmc (194)", "conventional_cell_to_which_the_indices_refer": {"a_ang": 3.055, "c_ang": 13.712, "gamma": 120.0}, "atoms": [{"element": "C", "neighbours_ang": "6 Ti at 2.103", "bader_charge_e": -2.04}, {"element": "Ti", "neighbours_ang": "3 C at 2.103", "bader_charge_e": 1.42}, {"element": "Al", "neighbours_ang": "6 Ti at 2.885, 6 Al at 3.055", "bader_charge_e": -0.8}]}, "rigid_opening_r2SCAN": {"columns": ["opening_ang", "energy_J_per_m2", "traction_GPa", "largest_moment_muB"], "rows": ["0 | 0.0 | -0.08 | –", "0.15 | 0.138 | 16.8 | –", "0.3 | 0.469 | 26.2 | –", "0.45 | 0.898 | 30.3 | –", "0.56 | 1.237 | 31.1 | –", "0.6 | 1.362 | 30.9 | –", "0.8 | 1.962 | 28.6 | –", "1.05 | 2.618 | 23.5 | –", "1.4 | 3.305 | 15.6 | –", "1.9 | 3.852 | 6.92 | –", "2.6 | 4.15 | 2.48 | –", "3.6 | 4.305 | 1.02 | –", "apart | 4.409 | – | 0.18"]}, "starts_on_the_coarser_mesh_r2SCAN": [{"start": "the rigid cut", "work_J_per_m2": 4.16, "ended": "as the one given"}, {"start": "the rigid cut", "cut": {"bonds_broken_in_the_cell": "4 Ti–C of 2.10 Å, 6 Ti–Al of 2.88 Å, 4 Al–Al of 3.05 Å", "outermost_atoms": "1 Al on the upper face and 2 Ti on the lower", "shape": "it shares one atomic plane's atoms between the sides"}, "work_J_per_m2": 4.96}, {"start": "the rigid cut", "cut": {"bonds_broken_in_the_cell": "4 Ti–C of 2.10 Å, 6 Ti–Al of 2.88 Å, 4 Al–Al of 3.05 Å", "outermost_atoms": "1 Ti on both faces", "shape": "the sides interlock by 1.76 Å"}, "work_J_per_m2": 5.04}, {"start": "the potential's lowest", "cut": {"bonds_broken_in_the_cell": "4 Ti–C of 2.10 Å, 6 Ti–Al of 2.88 Å, 4 Al–Al of 3.05 Å", "outermost_atoms": "1 Al on the upper face and 2 Ti on the lower", "shape": "it shares one atomic plane's atoms between the sides"}, "work_J_per_m2": 4.77}, {"start": "a trial of moments", "work_J_per_m2": 4.16}, {"start": "a shake of the best", "work_J_per_m2": 4.16}], "relaxed_slab_r2SCAN": {"work_function_eV": 4.06, "outermost_atoms_of_either_face": [{"element": "Al", "depth_ang": 0.0, "moved_outwards_ang": -0.42, "moved_sideways_ang": 0.0, "neighbours_ang": "4 Ti at 2.810, 2 Al at 2.818, 2 Al at 3.055", "bader_charge_e": -0.7}, {"element": "Ti", "depth_ang": 0.6, "moved_outwards_ang": -0.13, "moved_sideways_ang": 0.0, "neighbours_ang": "2 C at 2.063", "bader_charge_e": 1.29}, {"element": "C", "depth_ang": 1.28, "moved_outwards_ang": 0.07, "moved_sideways_ang": 0.06, "neighbours_ang": "2 Ti at 2.063, 2 Ti at 2.106, 1 Ti at 2.192", "bader_charge_e": -1.93}, {"element": "Ti", "depth_ang": 2.25, "moved_outwards_ang": -0.02, "moved_sideways_ang": 0.0, "neighbours_ang": "1 C at 2.084, 2 C at 2.106", "bader_charge_e": 1.48}, {"element": "Al", "depth_ang": 2.37, "moved_outwards_ang": -0.14, "moved_sideways_ang": 0.0, "neighbours_ang": "2 Al at 2.818, 4 Ti at 2.835, 2 Ti at 2.887, 2 Al at 2.965, 2 Al at 3.055", "bader_charge_e": -0.74}], "structure": {"cell_ang": [[3.055, 0.0, 0.0], [0.0, 13.712, 0.0], [0.0, 0.0, 29.3]], "atoms_ang": ["C 3.055 0.061 7.945", "C 3.055 -6.918 7.945", "Ti 1.527 -7.998 8.912", "Ti 1.527 -12.570 8.912", "Al 0.000 -3.428 6.666", "Ti 1.527 -1.147 7.265", "Ti 1.527 -5.709 7.265", "Al 3.055 -10.284 9.881", "C 4.582 0.003 10.656", "C 4.582 -6.859 10.656", "Ti 3.055 -7.991 11.533", "Ti 3.055 -12.578 11.533", "Al 1.527 -3.428 9.034", "Ti 3.055 -1.155 9.768", "Ti 3.055 -5.701 9.768", "Al 4.582 -10.284 12.405", "C 6.109 0.000 13.304", "C 6.109 -6.856 13.304", "Ti 4.582 -8.001 14.186", "Ti 4.582 -12.567 14.186", "Al 3.055 -3.428 11.575", "Ti 4.582 -1.143 12.418", "Ti 4.582 -5.714 12.418", "Al 6.109 -10.284 15.068", "C 7.637 0.000 15.950", "C 7.637 -6.856 15.950", "Ti 6.109 -7.999 16.836", "Ti 6.109 -12.570 16.836", "Al 4.582 -3.428 14.186", "Ti 6.109 -1.145 15.068", "Ti 6.109 -5.711 15.068", "Al 7.637 -10.284 17.679", "C 9.164 -0.003 18.598", "C 9.164 -6.853 18.598", "Ti 7.637 -8.012 19.486", "Ti 7.637 -12.557 19.486", "Al 6.109 -3.428 16.849", "Ti 7.637 -1.134 17.721", "Ti 7.637 -5.722 17.721", "Al 9.164 -10.284 20.221", "C 10.691 -0.061 21.309", "C 10.691 -6.795 21.309", "Ti 9.164 -8.003 21.989", "Ti 9.164 -12.565 21.989", "Al 7.637 -3.428 19.373", "Ti 9.164 -1.142 20.343", "Ti 9.164 -5.714 20.343", "Al 10.691 -10.284 22.588"]}}, "notes_on_the_results": {"doubts": ["From either of two starts, a single point for PBEsol's value kept under half the moments of the state that it repeats, so it may be another magnetic state's.", "From either of two starts, a single point for RPBE's value kept under half the moments of the state that it repeats, so it may be another magnetic state's.", "r²SCAN gave the host's atoms at the faces moments of up to 0.18 μB, though the crystal isn't a magnet. It tends to overstate metals' magnetism."]}, "run_times": ["r²SCAN relaxation of the crystal, in VASP (8 atoms): 988 s on 32 vCPUs (AMD EPYC).", "a search of cuts and their faces on the learned potential PET-MAD (48 atoms): 850 s on 16 vCPUs (Intel Xeon).", "r²SCAN relaxation of a slab, in VASP, 5 runs (48 atoms): 2,785 to 4,728 s each on 32 vCPUs (AMD EPYC, Intel Xeon).", "r²SCAN relaxation of a slab, from a shake, in VASP (48 atoms): 3,805 s on 32 vCPUs (AMD EPYC).", "r²SCAN single point of a slab, in VASP, 5 runs (48 atoms): 1,468 to 9,862 s each on 32 vCPUs (AMD EPYC, Intel Xeon).", "r²SCAN single point of the closed cell, in VASP (48 atoms): 2,487 s on 32 vCPUs (AMD EPYC).", "r²SCAN single point of a partly opened cut, in VASP, 11 runs (48 atoms): 1,745 to 9,399 s each on 32 vCPUs (AMD EPYC, Intel Xeon).", "PBEsol relaxation of the crystal, in VASP (8 atoms): 136 s on 32 vCPUs (AMD EPYC).", "PBEsol single point of the closed cell, in VASP (48 atoms): 1,309 s on 32 vCPUs (AMD EPYC).", "PBEsol single point of a slab, in VASP, 3 runs (48 atoms): 1,442 to 5,364 s each on 32 vCPUs (AMD EPYC).", "PBEsol single point of a partly opened cut, in VASP (48 atoms): 1,462 s on 32 vCPUs (AMD EPYC).", "RPBE relaxation of the crystal, in VASP (8 atoms): 148 s on 32 vCPUs (Intel Xeon).", "RPBE single point of the closed cell, in VASP (48 atoms): 1,889 s on 32 vCPUs (AMD EPYC).", "RPBE single point of a slab, in VASP, 3 runs (48 atoms): 2,837 to 8,104 s each on 32 vCPUs (AMD EPYC, Intel Xeon).", "RPBE single point of a partly opened cut, in VASP (48 atoms): 4,012 s on 32 vCPUs (Intel Xeon).", "r²SCAN+rVV10 single point of the closed cell, in VASP (48 atoms): 1,694 s on 32 vCPUs (AMD EPYC).", "r²SCAN+rVV10 single point of a slab, in VASP, 2 runs (48 atoms): 4,563 to 8,975 s each on 32 vCPUs (AMD EPYC, Intel Xeon).", "r²SCAN+rVV10 single point of a partly opened cut, in VASP (48 atoms): 2,464 s on 32 vCPUs (AMD EPYC).", "r²SCAN phonons and stiffness of the unstrained crystal, in VASP (32 atoms): 6,806 s on 32 vCPUs (AMD EPYC)."]}